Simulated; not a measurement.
{"series": "Loss of H from MH as a radical, in the gas", "what_changes": "the central atom, M", "about": "These values are gathered from the members' own records, and the series may have further members that aren't given here. A pair of members is compared in the methods that have both. The methods disagree on it if two put it in opposite orders, each by more than any stated margin, and it's otherwise too close to tell if one is within that margin. Signs are counted likewise. A percentage is null where the mean size is within the margin. Agreement between methods doesn't show that they're right.", "quantities": [{"quantity": "the reaction's enthalpy at 298 K, in kJ/mol", "methods_and_checks": [{"for": ["LiH", "ZnH", "CdH", "BH", "AlH", "GaH", "InH", "SiH", "GeH", "SnH", "PbH", "PH", "AsH", "SbH", "BiH", "SH", "SeH", "TeH"], "about": "Single points, in Gaussian bases, on PBE0-D3(BJ) structures, with shared vibrational and spin–orbit terms. CCSD(T) is in a triple-zeta basis, with MP2's correction to quadruple zeta. A member may never have been made. The check that follows covers only the members that are marked as within it. On 36 measured main-group bond enthalpies (nearly all to H, halogens or alkyls, and none of them to Ga or In), ωB97M-V is off by a mean of 10 kJ/mol (3.1%), and passes the marks that were set beforehand."}, {"for": ["TiH", "ZrH", "HfH", "TaH", "CuH", "AgH"], "about": "Single points, in Gaussian bases, on PBE0-D3(BJ) structures, with shared vibrational and spin–orbit terms. CCSD(T) is in a triple-zeta basis, with MP2's correction to quadruple zeta. A member may never have been made. The check that follows covers only the members that are marked as within it. On 30 measured transition metals' bond enthalpies (nearly all to F, Cl or methyl, and none of them to Zr or Hf), ωB97M-V is off by a mean of 18 kJ/mol (4.8%), and passes the marks that were set beforehand."}], "members": [{"member": "LiH", "ωB97M-V": 247.4, "PBE0-D3(BJ)": 216.2, "r²SCAN-D4": 227.5, "ωB97M(2)": 234.2, "CCSD(T)": 238.1}, {"member": "TiH", "note": "The methods disagree on the spin of Ti: the quintet is lower in r²SCAN-D4. Every value is for the triplet. CCSD(T) is unsure for TiH, whose T1 diagnostic is 0.052.", "ωB97M-V": 224.9, "PBE0-D3(BJ)": 252.5, "r²SCAN-D4": 283.9, "ωB97M(2)": 214.8, "CCSD(T)": 209.1}, {"member": "ZrH", "note": "ZrH has a degenerate ground state, whose spin–orbit lowering (about 6 kJ/mol to first order) is treated only roughly, and may be missed in part or wholly. Every method shares that error. In ωB97M-V the broken-symmetry doublet (a mixture of spins, with ⟨S²⟩ = 1.22 in ωB97M-V) of ZrH is only 7 kJ/mol higher, which is too little to be sure of its spin. Zr has a degenerate ground state, whose spin–orbit lowering (about 9 kJ/mol to first order) is treated only roughly, and may be missed in part or wholly. Every method shares that error. The methods disagree on the spin of Zr: the quintet is lower in PBE0-D3(BJ) and r²SCAN-D4. Every value is for the triplet.", "ωB97M-V": 247.8, "PBE0-D3(BJ)": 275.5, "r²SCAN-D4": 284.4, "ωB97M(2)": 243.8, "CCSD(T)": 232.4}, {"member": "HfH", "note": "HfH has a degenerate ground state, whose spin–orbit lowering (about 17 kJ/mol to first order) is treated only roughly, and may be missed in part or wholly. Every method shares that error. Hf has a degenerate ground state, whose spin–orbit lowering (about 37 kJ/mol to first order) is treated only roughly, and may be missed in part or wholly. Every method shares that error.", "ωB97M-V": 243.5, "PBE0-D3(BJ)": 237.2, "r²SCAN-D4": 250.5, "ωB97M(2)": 242.1, "CCSD(T)": 246.9}, {"member": "TaH", "note": "TaH has a degenerate ground state, whose spin–orbit lowering (about 31 kJ/mol to first order) is treated only roughly, and may be missed in part or wholly. Every method shares that error. The methods disagree on the spin of TaH: the quintet is lower in PBE0-D3(BJ) and r²SCAN-D4. Every value is for the triplet. Ta has a degenerate ground state, whose spin–orbit lowering (about 47 kJ/mol to first order) is treated only roughly, and may be missed in part or wholly. Every method shares that error.", "ωB97M-V": 219.3, "PBE0-D3(BJ)": 225.7, "r²SCAN-D4": 248.6, "ωB97M(2)": 221.4, "CCSD(T)": 221.5}, {"member": "CuH", "note": "The DFT code warned of Cu in CCSD(T) (reference not lowest), so that method's value is less sure.", "ωB97M-V": 274.6, "PBE0-D3(BJ)": 253.1, "r²SCAN-D4": 278.2, "ωB97M(2)": 271.2, "CCSD(T)": 277.0}, {"member": "AgH", "ωB97M-V": 234.6, "PBE0-D3(BJ)": 214.6, "r²SCAN-D4": 231.3, "ωB97M(2)": 224.3, "CCSD(T)": 229.2}, {"member": "ZnH", "note": "It's within the check.", "ωB97M-V": 92.0, "PBE0-D3(BJ)": 93.3, "r²SCAN-D4": 110.6, "ωB97M(2)": 91.7, "CCSD(T)": 87.1}, {"member": "CdH", "note": "It's within the check.", "ωB97M-V": 84.9, "PBE0-D3(BJ)": 79.7, "r²SCAN-D4": 94.8, "ωB97M(2)": 77.3, "CCSD(T)": 67.2}, {"member": "BH", "note": "The DFT code warned of BH in r²SCAN-D4 (unstable start), so that method's value is less sure.", "ωB97M-V": 347.3, "PBE0-D3(BJ)": 330.2, "r²SCAN-D4": 332.6, "ωB97M(2)": 343.2, "CCSD(T)": 343.2}, {"member": "AlH", "ωB97M-V": 306.5, "PBE0-D3(BJ)": 283.7, "r²SCAN-D4": 286.2, "ωB97M(2)": 302.7, "CCSD(T)": 300.5}, {"member": "GaH", "ωB97M-V": 274.3, "PBE0-D3(BJ)": 262.9, "r²SCAN-D4": 268.2, "ωB97M(2)": 273.6, "CCSD(T)": 274.3}, {"member": "InH", "note": "In has a degenerate ground state, whose spin–orbit lowering (about 19 kJ/mol to first order) is treated only roughly, and may be missed in part or wholly. Every method shares that error.", "ωB97M-V": 242.5, "PBE0-D3(BJ)": 231.4, "r²SCAN-D4": 236.7, "ωB97M(2)": 239.4, "CCSD(T)": 240.5}, {"member": "SiH", "note": "It's within the check.", "ωB97M-V": 303.3, "PBE0-D3(BJ)": 291.5, "r²SCAN-D4": 294.3, "ωB97M(2)": 296.6, "CCSD(T)": 297.3}, {"member": "GeH", "note": "It's within the check.", "ωB97M-V": 270.6, "PBE0-D3(BJ)": 263.4, "r²SCAN-D4": 270.6, "ωB97M(2)": 269.2, "CCSD(T)": 268.4}, {"member": "SnH", "note": "It's within the check. SnH has a degenerate ground state, whose spin–orbit lowering (about 13 kJ/mol to first order) is treated only roughly, and may be missed in part or wholly. Every method shares that error. Sn has a degenerate ground state, whose spin–orbit lowering (about 31 kJ/mol to first order) is treated only roughly, and may be missed in part or wholly. Every method shares that error.", "ωB97M-V": 237.0, "PBE0-D3(BJ)": 229.0, "r²SCAN-D4": 235.2, "ωB97M(2)": 234.2, "CCSD(T)": 233.7}, {"member": "PbH", "note": "It's within the check. PbH has a degenerate ground state, whose spin–orbit lowering (about 39 kJ/mol to first order) is treated only roughly, and may be missed in part or wholly. Every method shares that error. Pb has a degenerate ground state, whose spin–orbit lowering (about 110 kJ/mol to first order) is treated only roughly, and may be missed in part or wholly. Every method shares that error.", "ωB97M-V": 181.1, "PBE0-D3(BJ)": 173.6, "r²SCAN-D4": 178.6, "ωB97M(2)": 177.2, "CCSD(T)": 178.6}, {"member": "PH", "note": "It's within the check.", "ωB97M-V": 305.5, "PBE0-D3(BJ)": 300.8, "r²SCAN-D4": 305.8, "ωB97M(2)": 293.3, "CCSD(T)": 292.0}, {"member": "AsH", "note": "It's within the check.", "ωB97M-V": 273.7, "PBE0-D3(BJ)": 269.6, "r²SCAN-D4": 278.3, "ωB97M(2)": 270.5, "CCSD(T)": 265.5}, {"member": "SbH", "note": "It's within the check.", "ωB97M-V": 246.6, "PBE0-D3(BJ)": 241.1, "r²SCAN-D4": 247.7, "ωB97M(2)": 242.9, "CCSD(T)": 238.8}, {"member": "BiH", "note": "BiH has a degenerate ground state, whose spin–orbit lowering (about 30 kJ/mol to first order) is treated only roughly, and may be missed in part or wholly. Every method shares that error.", "ωB97M-V": 212.1, "PBE0-D3(BJ)": 206.9, "r²SCAN-D4": 210.9, "ωB97M(2)": 208.3, "CCSD(T)": 206.6}, {"member": "SH", "ωB97M-V": 359.1, "PBE0-D3(BJ)": 351.5, "r²SCAN-D4": 359.3, "ωB97M(2)": 352.2, "CCSD(T)": 348.8}, {"member": "SeH", "note": "It's within the check.", "ωB97M-V": 312.3, "PBE0-D3(BJ)": 310.5, "r²SCAN-D4": 317.5, "ωB97M(2)": 313.8, "CCSD(T)": 311.1}, {"member": "TeH", "note": "It's within the check. TeH has a degenerate ground state, whose spin–orbit lowering (about 22 kJ/mol to first order) is treated only roughly, and may be missed in part or wholly. Every method shares that error. Te has a degenerate ground state, whose spin–orbit lowering (about 27 kJ/mol to first order) is treated only roughly, and may be missed in part or wholly. Every method shares that error.", "ωB97M-V": 272.9, "PBE0-D3(BJ)": 270.8, "r²SCAN-D4": 274.4, "ωB97M(2)": 274.5, "CCSD(T)": 272.6}], "agreement": {"margin": 4.0, "all methods": {"on_each_member's_sign": {"agree": 24, "disagree": 0}, "on_each_pair's_order": {"agree": 220, "disagree": 35, "too_close_to_tell": 21}}, "PBE0-D3(BJ) against ωB97M-V": {"on_each_member's_sign": {"agree": 24, "disagree": 0}, "on_each_pair's_order": {"agree": 237, "disagree": 15, "too_close_to_tell": 24}, "mean_difference": -6.21, "mean_absolute_difference_as_percent_of_the_mean_size": 4.6, "mean_absolute_difference_in_changes_between_members_as_percent_of_their_mean_size": 19.9}, "r²SCAN-D4 against ωB97M-V": {"on_each_member's_sign": {"agree": 24, "disagree": 0}, "on_each_pair's_order": {"agree": 227, "disagree": 22, "too_close_to_tell": 27}, "mean_difference": 3.85, "mean_absolute_difference_as_percent_of_the_mean_size": 4.3, "mean_absolute_difference_in_changes_between_members_as_percent_of_their_mean_size": 25.6}, "ωB97M(2) against ωB97M-V": {"on_each_member's_sign": {"agree": 24, "disagree": 0}, "on_each_pair's_order": {"agree": 250, "disagree": 2, "too_close_to_tell": 24}, "mean_difference": -4.23, "mean_absolute_difference_as_percent_of_the_mean_size": 1.9, "mean_absolute_difference_in_changes_between_members_as_percent_of_their_mean_size": 6.7}, "CCSD(T) against ωB97M-V": {"on_each_member's_sign": {"agree": 24, "disagree": 0}, "on_each_pair's_order": {"agree": 248, "disagree": 3, "too_close_to_tell": 25}, "mean_difference": -5.56, "mean_absolute_difference_as_percent_of_the_mean_size": 2.5, "mean_absolute_difference_in_changes_between_members_as_percent_of_their_mean_size": 9.6}}}, {"quantity": "the length of the bond that breaks, in Å", "methods_and_checks": ["Relaxed in PBE0-D3(BJ), in the DFT code. On 33 measured gas-phase bond lengths, PBE0-D3(BJ) is off by a mean of 0.009 Å (0.5%), and passes the marks that were set beforehand."], "members": [{"member": "LiH", "PBE0-D3(BJ)": 1.6}, {"member": "TiH", "PBE0-D3(BJ)": 1.757}, {"member": "ZrH", "PBE0-D3(BJ)": 1.859}, {"member": "HfH", "PBE0-D3(BJ)": 1.816}, {"member": "TaH", "PBE0-D3(BJ)": 1.738}, {"member": "CuH", "PBE0-D3(BJ)": 1.461}, {"member": "AgH", "PBE0-D3(BJ)": 1.624}, {"member": "ZnH", "PBE0-D3(BJ)": 1.599}, {"member": "CdH", "PBE0-D3(BJ)": 1.769}, {"member": "BH", "PBE0-D3(BJ)": 1.234}, {"member": "AlH", "PBE0-D3(BJ)": 1.665}, {"member": "GaH", "PBE0-D3(BJ)": 1.674}, {"member": "InH", "PBE0-D3(BJ)": 1.851}, {"member": "SiH", "PBE0-D3(BJ)": 1.531}, {"member": "GeH", "PBE0-D3(BJ)": 1.597}, {"member": "SnH", "PBE0-D3(BJ)": 1.779}, {"member": "PbH", "PBE0-D3(BJ)": 1.845}, {"member": "PH", "PBE0-D3(BJ)": 1.427}, {"member": "AsH", "PBE0-D3(BJ)": 1.528}, {"member": "SbH", "PBE0-D3(BJ)": 1.716}, {"member": "BiH", "PBE0-D3(BJ)": 1.792}, {"member": "SH", "PBE0-D3(BJ)": 1.345}, {"member": "SeH", "PBE0-D3(BJ)": 1.468}, {"member": "TeH", "PBE0-D3(BJ)": 1.659}]}]}